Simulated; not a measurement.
{"material": "amorphous SiO₂/largely crystalline HfO₂ with an oxide layer of Lu, at 3.6×10¹⁴ cations/cm²", "family": "thinner and thicker dipole layers between amorphous silica and largely crystalline hafnia", "design": {"dopant": "Lu", "codopant": null, "share": 50, "cations": 4}, "added_cations_1e14_per_cm2": {"Lu": 3.63}, "method": "Learned potentials made this structure. NEP89 quenched the two films, and PET-MAD relaxed them, and then, with every mass set to 25 u, melted the middle of the stack at 5000 K, held it at 3200 K for 4.5 ps, cooled it to 1400 K in 9 ps and then to 100 K, and relaxed it. r²SCAN at 500 eV (PAW, Γ point, dipole correction) then relaxed it for up to 12 steps, towards 0.12 eV/Å. Atoms tagged 0 stayed where the potentials put them, and those tagged 2 moved as one body. The undoped stacks' and crystalline oxides' values were calculated beforehand in the DFT code, with the same PAW files. A threshold shift is the vacuum step of a blank, which is the same stack with a layer of HfO₂, less this stack's. The blank's layer has as many cations as this one. What HSE06 adds to the blank is taken from a blank with eight. No cell was tested for whether bonds still join the silica to the hafnia.", "check_against_measurements": "At this dose the method failed its check. With La, Al and Y, mean shifts from the blank were 0.165 V off, where predicting no shift gives 0.166, though the three came out in the measured order. From the stack with no layer, which wasn't the check's zero, they were 0.05 V off. The measured values were interpolated or scaled from other doses, and the other elements and quantities are unchecked at this one. No measured shift was compared for Lu.", "limits": "There is no silicon channel, gate metal or fixed charge, and the layer was put at the interface by hand. The potentials have no explicit long-range electrostatics. PET-MAD's energies favour large dipoles more than r²SCAN's do, so it probably exaggerates differences between layers. The slab's free faces can set its gap. The melt's height is fixed by an assumed volume for each oxide, which the added thickness mostly repeats.", "note": "This is one small glass. Its step scatters from glass to glass by 0.6 to 1.2 V, depending on the layer, so only the mean of many is a prediction. A state's shares are as the DFT code divides it among the atoms, and another division would give other shares.", "zero_of_the_shifts": "The blank only adds HfO₂ to HfO₂, which should shift nothing, yet its vacuum step lies 0.21 ± 0.05 V from that of the stack with no layer, for an unknown cause. So the zero of these shifts is unsure by about that much, and those from the blank were mostly more negative than the measured ones. This layer's mean shift is negative from the blank and positive from the stack with no layer, so the calculation doesn't show which way it moves a threshold.", "threshold_shift_of_all_cells_V": {"mean": -0.047, "standard_error": 0.087, "cells": 128, "mean_from_the_stack_with_no_layer": 0.166}, "r2SCAN": {"vacuum_step_hafnia_less_silica_eV": -0.663, "slab_gap_eV": 4.374, "highest_filled_state_shares": {"O": 0.96, "Si": 0.0, "Hf": 0.04, "Lu": 0.0}, "lowest_empty_state_shares": {"O": 0.54, "Si": 0.01, "Hf": 0.41, "Lu": 0.03}, "threshold_shift_V": -1.212, "largest_force_left_eV_per_angstrom": 1.819, "dopants": {"Lu": {"effective_coordination_number": 4.93, "oxygen_bond_angstrom": 2.193, "share_of_its_oxygens_on_Si": 0.31, "share_of_its_oxygens_on_Hf": 0.88}}, "Si_O_Si_bridges": 44, "oxygens_on_one_Si": 8, "O_O_bonds": 0}, "structure_from_the_learned_potentials": {"cell_angstrom": [10.5, 10.5, 28.0], "elements": "O Si Si Si O O O Si O O O Si Si O Si O Si Si Si O Si O O Si O O O Si Si O O O O O Si O O Si O O Si O O O O Si O O Si O O O O Si O Si O O O Si Si O O Si O O O O O O O O Hf O O Hf O O O O Hf O O Hf Hf O Hf O O O Hf O Hf O O O O O Hf O Hf O O O Hf O O Hf O O Hf Hf O O Hf O O O O Hf Hf O O O O Hf O Hf O O Hf O O O Hf O O O Hf O Hf O O Hf O Lu O O Lu Lu O O Lu O", "tags": "1110001111100100011011100101100111000101100000110010101100000111001000012121221112122112221111122121211122121111212222112211112222121122222211211111111111", "positions_angstrom": [[6.608, 2.807, 10.349], [5.246, 3.177, 11.191], [6.395, 7.378, 9.241], [1.159, 3.825, 6.058], [6.919, 7.622, 6.074], [6.469, 1.469, 6.296], [0.106, 4.405, 10.101], [0.286, 5.566, 11.266], [9.248, 10.382, 13.111], [10.23, 0.437, 10.637], [2.764, 8.325, 12.8], [8.874, 3.632, 6.384], [10.361, 4.846, 8.559], [4.771, 10.018, 13.905], [3.841, 4.795, 5.862], [1.033, 4.197, 7.645], [7.846, 0.888, 6.973], [8.975, 10.334, 11.514], [4.687, 9.819, 9.948], [4.77, 3.497, 5.463], [8.188, 7.329, 11.481], [5.513, 4.459, 12.135], [9.436, 6.412, 11.17], [8.081, 8.376, 6.958], [1.217, 0.791, 8.295], [7.749, 7.195, 13.035], [1.856, 8.238, 7.476], [5.12, 1.248, 13.666], [0.748, 10.271, 9.561], [8.982, 2.022, 6.677], [10.392, 9.069, 8.928], [5.154, 5.139, 15.09], [5.346, 8.375, 9.88], [4.957, 7.465, 16.638], [2.26, 1.358, 7.192], [3.602, 4.779, 7.461], [3.718, 9.927, 8.686], [10.478, 9.534, 13.753], [2.317, 4.683, 5.27], [7.757, 0.814, 11.217], [6.992, 1.288, 9.895], [7.567, 8.204, 8.517], [1.594, 2.268, 6.044], [10.159, 4.002, 5.432], [4.715, 6.122, 5.541], [6.066, 3.047, 6.346], [5.154, 7.564, 13.075], [8.442, 8.865, 11.08], [0.318, 7.854, 7.951], [0.245, 6.421, 8.725], [1.772, 9.376, 10.534], [8.157, 9.908, 6.417], [1.507, 6.674, 11.13], [4.162, 3.597, 8.404], [0.358, 4.832, 12.682], [4.286, 8.869, 12.782], [7.372, 3.883, 5.822], [3.384, 2.216, 8.005], [7.768, 0.681, 8.558], [3.17, 9.232, 7.309], [5.41, 7.195, 6.55], [4.168, 3.67, 10.03], [7.018, 6.636, 10.538], [1.594, 8.206, 11.691], [5.585, 6.609, 8.065], [2.811, 0.039, 6.416], [5.557, 0.62, 9.721], [9.612, 7.793, 6.831], [8.996, 4.578, 7.706], [4.389, 8.449, 6.618], [5.712, 3.369, 7.918], [4.139, 1.671, 14.879], [4.154, 0.13, 22.301], [10.235, 5.599, 15.59], [5.626, 0.132, 20.917], [6.89, 10.478, 18.279], [2.861, 8.888, 22.674], [8.146, 7.13, 20.722], [4.736, 10.087, 18.167], [1.622, 1.838, 19.163], [0.513, 4.114, 14.491], [8.149, 3.631, 20.723], [6.605, 1.674, 14.024], [4.154, 3.631, 22.304], [6.738, 5.384, 21.208], [1.369, 9.415, 18.852], [8.003, 3.642, 18.573], [5.621, 7.132, 20.914], [0.055, 1.881, 22.725], [0.054, 8.882, 22.727], [10.235, 0.717, 18.67], [8.846, 10.102, 17.969], [0.602, 5.786, 17.468], [7.044, 3.852, 16.814], [10.002, 7.607, 17.744], [2.9, 0.132, 20.716], [5.302, 8.88, 22.73], [1.681, 4.122, 16.751], [9.406, 3.631, 22.305], [2.823, 9.833, 16.441], [1.487, 5.386, 21.202], [6.868, 1.885, 19.053], [10.065, 8.702, 15.112], [9.316, 5.264, 18.464], [1.491, 1.883, 21.201], [0.37, 7.134, 20.912], [1.827, 7.187, 16.732], [6.741, 1.881, 21.21], [6.936, 8.642, 19.097], [6.547, 10.202, 16.365], [5.792, 5.689, 17.037], [8.244, 7.086, 18.585], [5.626, 3.632, 20.917], [6.786, 5.511, 18.96], [1.49, 8.884, 21.2], [0.375, 0.133, 20.911], [0.052, 5.383, 22.727], [5.299, 5.382, 22.73], [9.884, 2.624, 14.852], [2.672, 3.626, 18.546], [9.404, 7.132, 22.304], [8.152, 0.125, 20.724], [4.269, 4.515, 17.709], [1.254, 10.414, 14.028], [1.622, 5.24, 19.108], [2.88, 0.275, 18.371], [2.898, 3.634, 20.72], [9.408, 0.129, 22.303], [8.112, 5.384, 22.678], [8.115, 1.884, 22.679], [0.851, 8.836, 16.848], [2.858, 5.387, 22.673], [4.747, 1.958, 12.205], [0.757, 0.529, 16.988], [6.739, 8.882, 21.207], [2.894, 7.141, 20.718], [0.373, 3.634, 20.912], [2.862, 1.884, 22.673], [4.151, 7.133, 22.302], [5.302, 1.881, 22.73], [4.804, 9.326, 16.212], [9.504, 2.449, 18.243], [8.112, 8.881, 22.68], [6.081, 5.795, 13.399], [3.259, 2.015, 17.3], [1.964, 1.251, 15.354], [7.739, 4.973, 14.232], [0.246, 8.422, 12.576], [8.738, 6.886, 14.971], [3.762, 3.621, 15.698], [4.272, 9.837, 11.491], [2.22, 3.208, 14.348], [7.832, 3.002, 14.996], [7.53, 6.821, 16.688]]}, "structure_after_r2SCAN": {"cell_angstrom": [10.5, 10.5, 28.0], "elements": "O Si Si Si O O O Si O O O Si Si O Si O Si Si Si O Si O O Si O O O Si Si O O O O O Si O O Si O O Si O O O O Si O O Si O O O O Si O Si O O O Si Si O O Si O O O O O O O O Hf O O Hf O O O O Hf O O Hf Hf O Hf O O O Hf O Hf O O O O O Hf O Hf O O O Hf O O Hf O O Hf Hf O O Hf O O O O Hf Hf O O O O Hf O Hf O O Hf O O O Hf O O O Hf O Hf O O Hf O Lu O O Lu Lu O O Lu O", "tags": "1110001111100100011011100101100111000101100000110010101100000111001000012121221112122112221111122121211122121111212222112211112222121122222211211111111111", "positions_angstrom": [[6.648, 2.864, 10.368], [5.278, 3.287, 11.177], [6.383, 7.41, 9.238], [1.159, 3.825, 6.058], [6.919, 7.622, 6.074], [6.469, 1.469, 6.296], [0.162, 4.482, 10.118], [0.354, 5.706, 11.243], [9.193, 10.59, 13.002], [10.089, 0.555, 10.497], [2.774, 8.595, 12.841], [8.874, 3.632, 6.384], [10.361, 4.846, 8.559], [4.904, 10.23, 13.843], [3.841, 4.795, 5.862], [1.033, 4.197, 7.645], [7.846, 0.888, 6.973], [8.91, 10.407, 11.426], [4.713, 9.916, 9.916], [4.77, 3.497, 5.463], [8.218, 7.381, 11.465], [5.53, 4.602, 12.076], [9.407, 6.375, 11.292], [8.081, 8.376, 6.958], [1.217, 0.791, 8.295], [7.693, 7.387, 12.991], [1.856, 8.238, 7.476], [5.045, 1.498, 13.73], [0.682, 10.331, 9.546], [8.982, 2.022, 6.677], [10.392, 9.069, 8.928], [4.945, 5.566, 15.054], [5.413, 8.488, 9.881], [4.582, 8.174, 16.373], [2.26, 1.358, 7.192], [3.602, 4.779, 7.461], [3.718, 9.927, 8.686], [10.427, 9.821, 13.732], [2.317, 4.683, 5.27], [7.553, 0.704, 11.176], [6.944, 1.344, 9.85], [7.567, 8.204, 8.517], [1.594, 2.268, 6.044], [10.159, 4.002, 5.432], [4.715, 6.122, 5.541], [6.066, 3.047, 6.346], [5.152, 7.758, 12.93], [8.574, 8.879, 11.023], [0.318, 7.854, 7.951], [0.245, 6.421, 8.725], [1.713, 9.582, 10.591], [8.157, 9.908, 6.417], [1.449, 6.934, 11.084], [4.162, 3.597, 8.404], [0.664, 5.02, 12.622], [4.31, 9.086, 12.757], [7.372, 3.883, 5.822], [3.384, 2.216, 8.005], [7.768, 0.681, 8.558], [3.17, 9.232, 7.309], [5.41, 7.195, 6.55], [4.178, 3.714, 10.019], [7.031, 6.696, 10.535], [1.578, 8.416, 11.752], [5.585, 6.609, 8.065], [2.811, 0.039, 6.416], [5.482, 0.771, 9.589], [9.612, 7.793, 6.831], [8.996, 4.578, 7.706], [4.389, 8.449, 6.618], [5.712, 3.369, 7.918], [3.909, 1.625, 14.912], [3.752, 0.701, 22.225], [10.122, 6.041, 15.438], [5.225, 0.702, 20.84], [6.574, 11.043, 18.299], [2.46, 9.458, 22.597], [7.745, 7.7, 20.645], [4.433, 10.627, 18.17], [1.221, 2.392, 19.061], [0.67, 4.578, 14.519], [7.748, 4.201, 20.647], [6.304, 2.306, 14.317], [3.752, 4.201, 22.227], [6.337, 5.954, 21.131], [0.984, 9.966, 18.83], [7.533, 4.256, 18.475], [5.22, 7.702, 20.838], [-0.347, 2.451, 22.648], [-0.347, 9.452, 22.65], [9.857, 1.463, 18.383], [8.512, 10.696, 17.971], [0.214, 6.244, 17.437], [6.679, 4.319, 16.695], [9.578, 8.107, 17.632], [2.499, 0.702, 20.639], [4.9, 9.45, 22.653], [1.098, 4.423, 16.94], [9.004, 4.201, 22.228], [2.477, 10.326, 16.561], [1.086, 5.956, 21.126], [6.505, 2.488, 18.994], [9.872, 9.089, 15.079], [8.91, 5.784, 18.431], [1.09, 2.453, 21.124], [-0.032, 7.704, 20.835], [1.492, 7.649, 16.787], [6.34, 2.451, 21.133], [6.568, 9.182, 19.01], [6.217, 10.947, 16.385], [5.292, 6.387, 16.876], [7.848, 7.625, 18.506], [5.224, 4.202, 20.84], [6.353, 6.056, 18.838], [1.089, 9.454, 21.123], [-0.026, 0.703, 20.834], [-0.349, 5.953, 22.65], [4.898, 5.953, 22.653], [10.1, 3.009, 14.689], [2.343, 4.16, 18.426], [9.002, 7.702, 22.227], [7.75, 0.695, 20.647], [3.962, 4.976, 17.504], [1.166, 10.755, 14.01], [1.327, 5.818, 19.05], [2.569, 0.756, 18.455], [2.497, 4.204, 20.643], [9.007, 0.699, 22.226], [7.711, 5.954, 22.601], [7.713, 2.454, 22.602], [0.531, 9.302, 16.882], [2.457, 5.958, 22.597], [4.756, 2.113, 12.231], [0.318, 1.025, 16.809], [6.338, 9.452, 21.13], [2.493, 7.711, 20.641], [-0.028, 4.204, 20.835], [2.461, 2.454, 22.596], [3.749, 7.703, 22.226], [4.901, 2.451, 22.653], [4.455, 10.097, 16.124], [8.93, 3.041, 17.746], [7.711, 9.451, 22.603], [6.03, 5.976, 13.333], [3.072, 2.431, 17.365], [1.719, 1.743, 15.35], [7.515, 5.255, 14.337], [0.251, 8.622, 12.663], [8.521, 7.254, 15.006], [4.232, 3.607, 15.823], [4.281, 10.01, 11.441], [2.393, 3.683, 14.73], [7.966, 3.338, 15.232], [7.125, 7.346, 16.612]]}, "run_times": ["melt and quench of 2 cells with the learned potential PET-MAD, 64 runs (154 atoms): 1,735 to 4,875 s each on 4 vCPUs (AMD EPYC, Intel Xeon).", "r²SCAN relaxation, 128 runs (154 atoms): 93 to 988 s each on 16 vCPUs (AMD EPYC, Intel Xeon).", "HSE06 single point, 4 runs (154 atoms): 385 to 633 s each on 16 vCPUs (AMD EPYC, Intel Xeon)."]}